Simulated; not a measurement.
{"series": "A free film of a compound in the phase polar orthorhombic (Pca2₁) with (101) faces, 8 layers of cations thick, at -3% biaxial strain, bare", "what_changes": "the compound", "about": "These values are gathered from the members' own records, and the series may have further members that aren't given here. A pair of members is compared in the methods that have both. The methods disagree on it if two put it in opposite orders, each by more than any stated margin, and it's otherwise too close to tell if one is within that margin. Signs are counted likewise. A percentage is null where the mean size is within the margin. Agreement between methods doesn't show that they're right.", "quantities": [{"quantity": "the film's energy over the compound's usual crystal, in meV per cation", "methods_and_checks": ["Single points, in VASP unless another code is named, on r²SCAN+rVV10 structures that the learned potential PET-MAD searched, at 0 K with static nuclei. One-shot HSE06 is HSE06's energy and levels on r²SCAN+rVV10's orbitals, without self-consistency. r²SCAN+rVV10's bare surface energies, as means over Wulff shapes, against 17 measured on oxides, nearly all by calorimetry on powders: 28% off on average (our mark is 25%), and 7 are too large in size; the changes between them are 79% off (mark 50%), and 37 of 49 go the right way. This missed our marks. The measurements disagree too: monoclinic ZrO2 has 3.45 J/m² by its heat of solution (Radha et al., 2009), and 1.93 by that of adsorbing water (Drazin and Castro, 2015). r²SCAN+rVV10's shifts of the outer atoms, against 18 from diffraction on TiO2, Al2O3, MgO and ZnO: 64% off on average (our mark is 40%), and 12 are too large in size; 16 of 18 have the right sign. This missed our marks. A search with twice the effort, from another seed, found a lower form, by over 0.02 J/m², in 0 of 40 bare films that keep their phase. The largest gain was 0.00 J/m², or 0% of their mean surface energy. The records give the forms so found, but a film with no such start may have missed as much."], "members": [{"member": "HfO2", "note": "A film that we count as having left this phase is 0.24 J/m² lower in r²SCAN+rVV10. Its faces have over 11 μC/cm² of uncancelled charge. Any faces with which it leaves its phase are passed over, so its faces needn't be those that it has at other thicknesses.", "r²SCAN+rVV10": 776.7, "r²SCAN": 726.7, "PBEsol": 677.3, "LDA": 708.9, "one-shot HSE06": 685.9, "HSE06": 683.9}, {"member": "ZrO2", "note": "It has left its phase, as it was cut.", "r²SCAN+rVV10": 646.5, "r²SCAN": 591.5, "PBEsol": 560.3, "LDA": 611.3, "one-shot HSE06": 561.2, "HSE06": 560.6}, {"member": "Hf0.5Zr0.5O2", "note": "A film that we count as having left this phase is 0.17 J/m² lower in r²SCAN+rVV10. Its faces have over 11 μC/cm² of uncancelled charge. Any faces with which it leaves its phase are passed over, so its faces needn't be those that it has at other thicknesses.", "r²SCAN+rVV10": 730.3, "r²SCAN": 681.1, "PBEsol": 635.0, "LDA": 668.7, "one-shot HSE06": 643.8, "HSE06": 642.5}], "agreement": {"margin": 3.0, "all methods": {"on_each_member's_sign": {"agree": 3, "disagree": 0}, "on_each_pair's_order": {"agree": 3, "disagree": 0}}, "r²SCAN against r²SCAN+rVV10": {"on_each_member's_sign": {"agree": 3, "disagree": 0}, "on_each_pair's_order": {"agree": 3, "disagree": 0}, "mean_difference": -51.4, "mean_absolute_difference_as_percent_of_the_mean_size": 7.2, "mean_absolute_difference_in_changes_between_members_as_percent_of_their_mean_size": 4.5}, "PBEsol against r²SCAN+rVV10": {"on_each_member's_sign": {"agree": 3, "disagree": 0}, "on_each_pair's_order": {"agree": 3, "disagree": 0}, "mean_difference": -93.6, "mean_absolute_difference_as_percent_of_the_mean_size": 13.0, "mean_absolute_difference_in_changes_between_members_as_percent_of_their_mean_size": 10.1}, "LDA against r²SCAN+rVV10": {"on_each_member's_sign": {"agree": 3, "disagree": 0}, "on_each_pair's_order": {"agree": 3, "disagree": 0}, "mean_difference": -54.9, "mean_absolute_difference_as_percent_of_the_mean_size": 7.6, "mean_absolute_difference_in_changes_between_members_as_percent_of_their_mean_size": 25.0}, "one-shot HSE06 against r²SCAN+rVV10": {"on_each_member's_sign": {"agree": 3, "disagree": 0}, "on_each_pair's_order": {"agree": 3, "disagree": 0}, "mean_difference": -87.5, "mean_absolute_difference_as_percent_of_the_mean_size": 12.2, "mean_absolute_difference_in_changes_between_members_as_percent_of_their_mean_size": 4.2}, "HSE06 against r²SCAN+rVV10": {"on_each_member's_sign": {"agree": 3, "disagree": 0}, "on_each_pair's_order": {"agree": 3, "disagree": 0}, "mean_difference": -88.8, "mean_absolute_difference_as_percent_of_the_mean_size": 12.4, "mean_absolute_difference_in_changes_between_members_as_percent_of_their_mean_size": 5.3}}}, {"quantity": "the film's gap, in eV", "methods_and_checks": ["Single points, in VASP unless another code is named, on r²SCAN+rVV10 structures that the learned potential PET-MAD searched, at 0 K with static nuclei. One-shot HSE06 is HSE06's energy and levels on r²SCAN+rVV10's orbitals, without self-consistency. The crystals' ionisation energies in HSE06, one-shot or self-consistent, against 9 from photoemission on oxides and GaN: 7% off on average (our mark is 10%), and 3 are too large in size; the changes between them are 71% off (mark 50%), and 24 of 27 go the right way. This missed our marks. A search with twice the effort, from another seed, found a lower form, by over 0.02 J/m², in 0 of 40 bare films that keep their phase. The largest gain was 0.00 J/m², or 0% of their mean surface energy. The records give the forms so found, but a film with no such start may have missed as much. One-shot gaps are wider than self-consistent ones by 10% in TiO2, 32% in CeO2, and within 5% of them in our other compounds that had both."], "members": [{"member": "HfO2", "note": "A film that we count as having left this phase is 0.24 J/m² lower in r²SCAN+rVV10. Its faces have over 11 μC/cm² of uncancelled charge. Any faces with which it leaves its phase are passed over, so its faces needn't be those that it has at other thicknesses.", "r²SCAN+rVV10": 2.08, "one-shot HSE06": 3.14, "HSE06": 2.91}, {"member": "ZrO2", "note": "It has left its phase, as it was cut.", "r²SCAN+rVV10": 3.39, "one-shot HSE06": 4.6, "HSE06": 4.48}, {"member": "Hf0.5Zr0.5O2", "note": "A film that we count as having left this phase is 0.17 J/m² lower in r²SCAN+rVV10. Its faces have over 11 μC/cm² of uncancelled charge. Any faces with which it leaves its phase are passed over, so its faces needn't be those that it has at other thicknesses.", "r²SCAN+rVV10": 2.62, "one-shot HSE06": 3.82, "HSE06": 3.54}], "agreement": {"margin": 0.05, "all methods": {"on_each_member's_sign": {"agree": 3, "disagree": 0}, "on_each_pair's_order": {"agree": 3, "disagree": 0}}, "one-shot HSE06 against r²SCAN+rVV10": {"on_each_member's_sign": {"agree": 3, "disagree": 0}, "on_each_pair's_order": {"agree": 3, "disagree": 0}, "mean_difference": 1.16, "mean_absolute_difference_as_percent_of_the_mean_size": 42.9, "mean_absolute_difference_in_changes_between_members_as_percent_of_their_mean_size": 11.5}, "HSE06 against r²SCAN+rVV10": {"on_each_member's_sign": {"agree": 3, "disagree": 0}, "on_each_pair's_order": {"agree": 3, "disagree": 0}, "mean_difference": 0.947, "mean_absolute_difference_as_percent_of_the_mean_size": 35.1, "mean_absolute_difference_in_changes_between_members_as_percent_of_their_mean_size": 19.8}}}, {"quantity": "the vacuum's level beside the polarisation's negative face, over that beside its positive one, in eV", "methods_and_checks": ["Single points, in VASP unless another code is named, on r²SCAN+rVV10 structures that the learned potential PET-MAD searched, at 0 K with static nuclei. One-shot HSE06 is HSE06's energy and levels on r²SCAN+rVV10's orbitals, without self-consistency. It hasn't been checked against measurements. A search with twice the effort, from another seed, found a lower form, by over 0.02 J/m², in 0 of 40 bare films that keep their phase. The largest gain was 0.00 J/m², or 0% of their mean surface energy. The records give the forms so found, but a film with no such start may have missed as much."], "members": [{"member": "HfO2", "note": "A film that we count as having left this phase is 0.24 J/m² lower in r²SCAN+rVV10. Its faces have over 11 μC/cm² of uncancelled charge. Any faces with which it leaves its phase are passed over, so its faces needn't be those that it has at other thicknesses.", "r²SCAN+rVV10": 2.49, "r²SCAN": 2.49, "PBEsol": 2.26, "LDA": 2.25}, {"member": "ZrO2", "note": "It has left its phase, as it was cut.", "r²SCAN+rVV10": 0.0, "r²SCAN": 0.0, "PBEsol": 0.0, "LDA": 0.0}, {"member": "Hf0.5Zr0.5O2", "note": "A film that we count as having left this phase is 0.17 J/m² lower in r²SCAN+rVV10. Its faces have over 11 μC/cm² of uncancelled charge. Any faces with which it leaves its phase are passed over, so its faces needn't be those that it has at other thicknesses.", "r²SCAN+rVV10": 2.49, "r²SCAN": 2.5, "PBEsol": 2.27, "LDA": 2.28}], "agreement": {"margin": 0.05, "all methods": {"on_each_member's_sign": {"agree": 2, "disagree": 0, "too_close_to_tell": 1}, "on_each_pair's_order": {"agree": 2, "disagree": 0, "too_close_to_tell": 1}}, "r²SCAN against r²SCAN+rVV10": {"on_each_member's_sign": {"agree": 2, "disagree": 0, "too_close_to_tell": 1}, "on_each_pair's_order": {"agree": 2, "disagree": 0, "too_close_to_tell": 1}, "mean_difference": 0.00333, "mean_absolute_difference_as_percent_of_the_mean_size": 0.2, "mean_absolute_difference_in_changes_between_members_as_percent_of_their_mean_size": 0.4}, "PBEsol against r²SCAN+rVV10": {"on_each_member's_sign": {"agree": 2, "disagree": 0, "too_close_to_tell": 1}, "on_each_pair's_order": {"agree": 2, "disagree": 0, "too_close_to_tell": 1}, "mean_difference": -0.15, "mean_absolute_difference_as_percent_of_the_mean_size": 9.0, "mean_absolute_difference_in_changes_between_members_as_percent_of_their_mean_size": 9.2}, "LDA against r²SCAN+rVV10": {"on_each_member's_sign": {"agree": 2, "disagree": 0, "too_close_to_tell": 1}, "on_each_pair's_order": {"agree": 2, "disagree": 0, "too_close_to_tell": 1}, "mean_difference": -0.15, "mean_absolute_difference_as_percent_of_the_mean_size": 9.0, "mean_absolute_difference_in_changes_between_members_as_percent_of_their_mean_size": 9.6}}}, {"quantity": "the polar shift in the film's middle, as a percentage of the crystal's", "methods_and_checks": ["Single points, in VASP unless another code is named, on r²SCAN+rVV10 structures that the learned potential PET-MAD searched, at 0 K with static nuclei. One-shot HSE06 is HSE06's energy and levels on r²SCAN+rVV10's orbitals, without self-consistency. It hasn't been checked against measurements. A search with twice the effort, from another seed, found a lower form, by over 0.02 J/m², in 0 of 40 bare films that keep their phase. The largest gain was 0.00 J/m², or 0% of their mean surface energy. The records give the forms so found, but a film with no such start may have missed as much."], "members": [{"member": "HfO2", "note": "A film that we count as having left this phase is 0.24 J/m² lower in r²SCAN+rVV10. Its faces have over 11 μC/cm² of uncancelled charge. Any faces with which it leaves its phase are passed over, so its faces needn't be those that it has at other thicknesses.", "r²SCAN+rVV10": 52.0}, {"member": "ZrO2", "note": "It has left its phase, as it was cut."}, {"member": "Hf0.5Zr0.5O2", "note": "A film that we count as having left this phase is 0.17 J/m² lower in r²SCAN+rVV10. Its faces have over 11 μC/cm² of uncancelled charge. Any faces with which it leaves its phase are passed over, so its faces needn't be those that it has at other thicknesses.", "r²SCAN+rVV10": 60.0}]}]}